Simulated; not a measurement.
{"formula": "ZrTa2Ga2", "space_group": "P4/mbm", "property": "orbital make-up of the electronic states", "method": {"name": "r²SCAN, with Löwdin's projections of the states", "program": "our DFT code", "known_error": "In our tests on 61 crystals, our DFT code and VASP agreed within 0.05 eV on a centre and 1 point on a share nine times in ten, but another choice of orbitals often changes a share by 10 to 60% of itself, and typically moves a centre by 0.1 eV, or by 0.3 for an early metal's d and 0.7 for a metal's p."}, "notes": ["Our DFT code projects the states on free atoms' orbitals, made orthogonal by Löwdin's method, and our own script averages over energy, so counts and shares are approximate.", "A shell's centre is the mean energy of the middle 80% of its filled states, over all its element's atoms, and its marks are the means around their 10% and 90% points. Its count includes its share of the bonds, so a formally empty shell has one too.", "Energies are from the Fermi level, and states are counted down to −17 eV. A shell may have gaps between its marks, so its centre is a mean and needn't be a level. Weight in a distant band can pull a mark far out, and the centre too.", "Densities of states are of both spins, and are converged to about 5%, except beside narrow peaks and in dips. Those at the Fermi level are averaged over about 0.1 eV, so beside a steep edge they take in its tail.", "The rest of the states lies in shells that aren't named, such as most elements' outer s, or in no orbital, as between the atoms. Most metals' empty p shells aren't projected on, so their neighbours' counts and shares take in part of that weight.", "These states are calculated without spin–orbit coupling, which would split Ta 5d."], "structure": {"cell": {"a": 7.076, "c": 3.482}, "sites": [["Zr", "2a", 0, 0, 0], ["Ta", "4h", 0.1743, 0.6743, 0.5], ["Ga", "4g", 0.3761, 0.8761, 0]], "relaxed_in": "r²SCAN", "starting_structure": "a calculated one from the Open Quantum Materials Database"}, "values": {"filled_shells": {"Zr 4d": {"electrons_per_atom": 3.0, "centre_eV": -1.59, "lower_mark_eV": -4.7, "upper_mark_eV": -0.3}, "Ta 5d": {"electrons_per_atom": 4.1, "centre_eV": -1.77, "lower_mark_eV": -5.1, "upper_mark_eV": -0.4}, "Ga 4s": {"electrons_per_atom": 1.0, "centre_eV": -7.1, "lower_mark_eV": -9.3, "upper_mark_eV": -3.6}, "Ga 4p": {"electrons_per_atom": 2.4, "centre_eV": -2.91, "lower_mark_eV": -6.6, "upper_mark_eV": -1.1}}, "states_at_the_fermi_level_per_eV_per_atom": 0.54, "mean_states_per_eV_per_atom_in_ranges_from_the_fermi_level": {"−1.5 to 0 eV": 0.94, "−0.3 to 0 eV": 0.64, "0 to 0.3 eV": 0.48, "0 to 1.5 eV": 0.37}, "shares_at_the_fermi_level_percent": {"Ta 5d": 57, "Zr 4d": 27, "Ga 4p": 7, "the rest": 8}, "states_at_the_fermi_level_per_eV_per_atom_of_its_element": {"Zr 4d": 0.73, "Ta 5d": 0.77, "Ga 4s": 0.006, "Ga 4p": 0.1}}, "ground_state": {"method": "r²SCAN", "program": "our DFT code", "energy_above_hull_meV_per_atom": 110, "magnetic_order": "none"}, "notes_on_the_results": {"notes": ["Within 1.5 eV of the Fermi level the density of states, per eV and atom and averaged over about 0.1 eV, is highest (1.36) at −1.15 eV. It stays above half of that from −2.68 to −0.58 eV, which reaches beyond those 1.5 eV. Within 1.5 eV of the Fermi level it is lowest (0.29) at +0.80 eV."]}, "run_times": {"this_property": ["Our DFT code, r²SCAN single point with density of states (10 atoms, 250 k-points, 1,900-point k-mesh for the density of states): 27 s on 16 vCPUs (Intel Xeon)."]}}